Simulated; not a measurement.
{"formula": "FeV4O12", "space_group": "P1", "property": "magnetic ordering temperature, exchange couplings and magnons", "method": {"name": "r²SCAN+U (U = 2.5 eV on Fe and 1 eV on V) fit to collinear orders' energies, with a classical Monte Carlo", "program": "The DFT code and UppASD 6.0.2", "known_error": "On oxides and fluorides with a U it was mostly too low, and came within a quarter of the measured ordering temperature for 7 of 9 in our first test but only 1 of 11 in a second, where it gave 0.1 to 2 times the measured one, and it was far too high for a ferromagnetic iodide."}, "notes": ["These values belong to the calculated collinear order, which may well not be the real one, and another order would have others.", "The couplings are from the energies of collinear orders, with the relaxed crystal held. 15 runs were made, in cells of up to 68 atoms. The k-meshes have 12 to 24 points.", "The model leaves out anisotropy, which can hold a collinear order against a small gain.", "The Curie–Weiss temperature is much rougher than an ordering temperature, and can have the wrong sign where couplings compete.", "A coupling's neighbours are the number of such pairs that an atom of its first site has, on average.", "With the same couplings, quantum spins S would have mean-field and Curie–Weiss temperatures (S + 1)/S times as large as these classical ones.", "With a U the couplings and magnons may still be too strong. Classical spins order too low, which can hide that in the temperature.", "The remaining notes are on the crystal's structure and ground state.", "In our tests on oxides, the gap in r²SCAN with a U missed measured ones by 0.5 eV on average, and was about as often too wide as too narrow.", "r²SCAN+U can choose the wrong magnetic order, or give one to a crystal that really has none."], "caution": "Some of these results are doubtful; see the notes after them.", "structure": {"cell": {"a": 5.927, "b": 6.534, "c": 6.575, "alpha": 78.11, "beta": 75.57, "gamma": 76.08}, "sites": [["Fe", "1a", 0, 0, 0], ["V", "1a", 0.053, 0.8396, 0.5366], ["V", "1a", 0.5251, 0.226, 0.3172], ["V", "1a", 0.5278, 0.7232, 0.7177], ["V", "1a", 0.9995, 0.4389, 0.1576], ["O", "1a", 0.0562, 0.2962, 0.9624], ["O", "1a", 0.0801, 0.9626, 0.286], ["O", "1a", 0.2315, 0.367, 0.2997], ["O", "1a", 0.3305, 0.6784, 0.5772], ["O", "1a", 0.372, 0.908, 0.8955], ["O", "1a", 0.5096, 0.0461, 0.5347], ["O", "1a", 0.5302, 0.5323, 0.9159], ["O", "1a", 0.6615, 0.0939, 0.1144], ["O", "1a", 0.7244, 0.3897, 0.3214], ["O", "1a", 0.8369, 0.684, 0.5868], ["O", "1a", 0.9739, 0.0185, 0.7018], ["O", "1a", 0.9747, 0.6964, 0.0521]], "relaxed_in": "r²SCAN+U (U = 2.5 eV on Fe and 1 eV on V)", "starting_structure": "a calculated one from the Alexandria database"}, "values": {"neel_temperature_K": null, "mean_field_temperature_K": null, "curie_weiss_temperature_K": -1.8, "model_keeps_the_order": false, "magnon_bandwidth_meV": null, "mean_spins_with_what_they_induce_μB": {"Fe": 4.0}, "chief_couplings": [{"pair": "Fe–Fe", "distance_Å": 5.93, "neighbours": 2, "spins": "parallel", "J_meV": 0.07}, {"pair": "Fe–Fe", "distance_Å": 6.53, "neighbours": 2, "spins": "opposed", "J_meV": -0.53}, {"pair": "Fe–Fe", "distance_Å": 6.57, "neighbours": 2, "spins": "parallel", "J_meV": -0.15}, {"pair": "Fe–Fe", "distance_Å": 7.68, "neighbours": 2, "spins": "parallel", "J_meV": 0.23}, {"pair": "Fe–Fe", "distance_Å": 7.69, "neighbours": 2, "spins": "opposed", "J_meV": 0.07}, {"pair": "Fe–Fe", "distance_Å": 8.26, "neighbours": 2, "spins": "opposed", "J_meV": 0.07}]}, "ground_state": {"method": "r²SCAN+U", "program": "dft", "energy_above_hull_meV_per_atom": 107, "magnetic_order": "antiferromagnetic", "kind_of_order_is_decided_in_this_method": false}, "notes_on_the_results": {"notes": ["They are fitted to E = −Σ J e·e over pairs of unit vectors, so a positive J favours parallel spins. There are 6 couplings, out to 8.3 Å, which take in those of longer bonds. The fit misses the energies by 0.03 meV per spin, where those energies span 1.9 meV per spin. So large a misfit could hide weak couplings that matter, so the results are rough. One of the orders lies 0.45 meV per spin below the calculated order.", "All of one atom's couplings add up to: Fe +1.06 meV. In such a sum each counts as positive where it favours this order. In the model, parallel spins lie 0.76 meV per spin above this order, with the structure held.", "Cooled in UppASD, the model ends in another collinear order, 0.45 meV per spin below this order. That gain is 45.7% of the cooled state's energy. In that state the Fe–Fe pairs at 6.57 Å that are parallel in this order have a mean cosine of −1.00, and the Fe–Fe pairs at 8.26 Å that are opposed in this order have a mean cosine of +1.00.", "In a classical Monte Carlo (UppASD) the cooled state orders at 5.2 K, against 7.5 K in mean field. Since that state isn't the collinear order that was calculated, neither of its temperatures is given as a value.", "The remaining notes are on the crystal's structure and ground state.", "The crystal's relaxation began in space group C2 with 17 atoms in the primitive cell, and didn't keep that symmetry."]}, "run_times": {"this_property": ["r²SCAN+U single point, 15 runs (spin-polarised): from 23 s to 57 s (both of those: 68 atoms, 12 k-points) on 16 vCPUs (AMD EPYC), summing to 8.8 min.", "UppASD, classical Heisenberg Monte Carlo temperature scan with the model's ground state (2 spins and 12 couplings per cell, supercells of some thousands of spins): 61 s on 16 vCPUs (AMD EPYC).", "Together these used 2.6 vCPU-hours."]}}